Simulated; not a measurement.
{"formula": "NbMnGa", "space_group": "Imma", "property": "magnetic moments under pressure", "method": {"name": "r²SCAN, from cells of slightly less and more volume with the shape and atoms relaxed, at 0 K", "program": "dft", "known_error": "In our tests of r²SCAN on three strongly magnetic metals, the net moment's fall with pressure was within 12% of the measured one in two of them, but three times too small in YFe₂, and in 29 crystals whose d ln m/d ln V was 1 or more, another meta-GGA found no magnetic order in half, and typically differed by a factor of two in the rest."}, "notes": ["r²SCAN can give V, Cr or Mn moments that are too large, or that the real metal lacks, and may then make it far too soft. In one test, on ten metals in which a third or more of the atoms were of those elements and had at least 1 μB, three bulk moduli were 24 to 43% below the measured ones, and the rest within 18%.", "The remaining notes are on the crystal's structure and ground state.", "r²SCAN can give a metal moments that are too large, or that the real one lacks, and can choose the wrong order.", "r²SCAN's large moments on Mn made several metals' volumes over 5% too large in our tests."], "values": {"log_moment_slope_with_log_volume": 1.12, "hydrostatic_bulk_modulus_GPa": 142}, "structure": {"cell": {"a": 4.944, "b": 5.153, "c": 7.136}, "sites": [["Nb", "4e", 0, 0.25, 0.631], ["Mn", "4c", 0.25, 0.25, 0.25], ["Ga", "4a", 0, 0, 0]], "relaxed_in": "r²SCAN", "starting_structure": "a calculated one from the Alexandria database"}, "ground_state": {"method": "r²SCAN", "program": "dft", "energy_above_hull_meV_per_atom": 15, "magnetic_order": "antiferromagnetic"}, "notes_on_the_results": {"notes": ["With 2% less and more volume (steps of 0.02 in ln V), and the shape and atoms relaxed, in the same magnetic order, the pressure changes by +2.96 and −2.72 GPa, which is a bulk modulus of 142 GPa. Each 1% of volume changes a by 0.35%, b by 0.34% and c by 0.31%.", "The integral of the spin density's size, which is 1.27 μB per atom, changes by −2.30% when squeezed and by +2.18% when stretched, so d ln m/d ln V is 1.12."]}, "run_times": {"this_property": ["r²SCAN relaxation in a fixed cell, 6 runs (12 atoms, 480 k-points, spin-polarised): from 31 s to 62 s (both of those: 2 steps) on 16 vCPUs, summing to 4.2 min."]}}